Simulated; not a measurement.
{"formula": "BiTiS2", "space_group": "R-3m", "property": "magnetic ground state among collinear orders", "method": {"name": "r²SCAN", "program": "dft", "known_error": "On metals with no moment on V to Ni or in an f shell in our tests, it told rightly whether a magnet has a net moment or is an antiferromagnet in 4 of 7, gave moments to 7 of 18 that have no magnetic order, and made weak magnets' moments several times too large. Its competing phases and elements may have used any of our builds. Put on one zero, their energies agreed within 0.13 meV per atom in nine of ten, but about one magnetic run in fifty ended in another state."}, "notes": ["The values leave out spin–orbit coupling."], "values": {"magnetic_order": "none", "kind_of_order_is_decided_in_this_method": true, "net_moment_μB_per_formula_unit": 0.0}, "structure": {"cell": {"a": 3.444, "c": 25.653}, "sites": [["Bi", "3a", 0, 0, 0], ["Ti", "3b", 0, 0, 0.5], ["S", "6c", 0, 0, 0.1112]], "relaxed_in": "r²SCAN", "starting_structure": "a calculated one from the Alexandria database"}, "ground_state": {"method": "r²SCAN", "program": "dft", "energy_above_hull_meV_per_atom": 35}, "notes_on_the_results": {"notes": ["Weak moments appear on a coarse mesh of k-points, but not on the finest."]}}